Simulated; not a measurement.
{"title": "On bare β-Ga₂O₃(010), one Ga atom takes 2 hfac", "sort": "removal by an acid", "process": "A model of a step in thermal atomic layer etching. Materials and reagents are varied systematically, so this pair needn't be a known or workable etch.", "surface": "bare β-Ga₂O₃(010). The reacting atom is one of the top Ga atoms, chosen for its low coordination. It starts with 3 O as neighbours.", "notation": "Each energy is that of its equation's right side less the left, so it's negative where energy is released. What isn't in square brackets is a gas. hfac is hexafluoroacetylacetonate.", "series": [{"series": "On oxides, a metal atom takes 2 hfac", "what_changes": "the surface", "here": "bare β-Ga₂O₃(010)"}, {"series": "On bare β-Ga₂O₃(010), one Ga atom takes 2 of an anionic ligand", "what_changes": "the ligand", "here": "hfac"}, {"series": "On bare β-Ga₂O₃(010), one Ga atom takes one hfac after another", "what_changes": "their number", "here": 2}], "method": {"slab": "The slab was cut from the bulk crystal, with 6 planes, of which the lowest 2 are held. Its back is bare and relaxed. For this record DFT relaxed all but the 40 held atoms of the slab's 120 (Ga₄₈O₇₂), in a periodic cell of 11.59 by 12.21 Å at 104° (1.37 nm²) that is 27.5 Å high.", "dft": "Plane-wave PAW DFT in our DFT code, with a cutoff of 570 eV (around which the plane waves fade out), the Γ point alone, Gaussian smearing of 0.02 eV and a dipole correction. Each gas is one molecule in a box, at the same cutoff. Structures were converged on r²SCAN+rVV10's own forces, to 0.03 eV/Å unless a doubt says otherwise, by our optimiser, in which a learned potential only chooses the next point. Each energy is then a single point with a search for lower electronic states, magnetic ones included. The values in HSE06-D3(BJ), rev-vdW-DF2, RPBE and ωB97M-V are such single points on r²SCAN+rVV10's structures, and not those methods' own minima or saddles. RPBE has no dispersion term, so can put a state that dispersion binds, as it does a large adsorbed molecule, far too high.", "search": "Each changed surface was searched with the potential PET-MAD-S 1.6, learned from r²SCAN without spin, with D3(BJ) added, in 432 to 576 relaxations from random starts, short hot dynamics, ligands placed anew, hops of anions and hops of protons. Only forms in which every ligand is whole and bonded to the reacting atom, and no other metal atom has moved by over 1.6 Å, were counted. Those counts include a deeper search, from new starts and with more moves of anions, for the surface with 1 hfac on its Ga atom and 1 H on its O atoms and the surface with 2 hfac on its Ga atom and 2 H on its O atoms. Molecules' shapes and spins were searched with the learned potential OrbMol-v2. DFT relaxed the lowest one or few of each, and its own lowest is given. A lower form may exist."}, "known_errors": ["This sort missed our check against whether acetylacetone etches oxide powders continuously, a little or not at all, which tests only an order. Over 9 cases, the energy of an atom's whole removal from one flat face in r²SCAN+rVV10 put 7 of 20 like pairs (35%) in the measured order, where the mark was 75% and chance gives 50%. So these energies alone don't tell which oxides an acid etches. No other acid was tested. Split afterwards, 4 of 6 pairs of one valence were right, but only 3 of the other 14. The likely reason is that these energies lack the entropy of the gas that is used up, and so favour a metal that takes more ligands.", "A search with twice the effort and another seed led DFT to a form of one of the changed surfaces over 0.1 eV lower in 11 of 46 repeated cases (by up to 1.33 eV). Those repeats were made without any deeper search. On halides, slabs with 1.5 to 2.1 times the atoms changed 12 cases' energies by 0.076 eV on average (2.1% of their mean size), and by at most 0.22. VASP, on the same structures and where it found the same total moments, changed 26 cases' energies by 0.035 eV on average (1.3% of their mean size), and by at most 0.18. A finer k-mesh changed 24 cases' energies by 0.007 eV on average (0.2% of their mean size), and by at most 0.08.", "With two or more ligands on the atom, one search alone can miss a far lower form. ", "Molecules and crystals passed our check of the changes between like cases, against measured or tabulated enthalpies, which include the vibrations that these energies lack. r²SCAN+rVV10's mean errors, with their shares of the enthalpies' mean size, were 0.17 eV (5%) for 19 sublimations of halides, 0.10 eV (9%) for 13 gaseous dimers and adducts, 0.31 eV (33%) for 9 gas reactions that each exchange two to four F for Cl (half of it from InF₃ alone) and 0.33 eV (35%) for 4 reactions that form gaseous acetylacetonates. In the first two groups its values mostly lie above the enthalpies. On r²SCAN+rVV10's structures the four shares were 4, 8, 50 and 52% in HSE06-D3(BJ); 11, 10, 39 and 46% in rev-vdW-DF2; 43, 42, 41 and 53% in RPBE; 4, 5, 35 and 24% in ωB97M-V.", "Energies are electronic ones, extrapolated to no smearing, with no zero-point, thermal or entropy terms and no spin–orbit coupling. They hold for this slab and coverage, and the slab's size wasn't varied for this case.", "These are differences between minima. No barrier was calculated, nor any decomposition of the ligands, and each gas is the one written molecule, though some would condense or form larger ones."], "doubts": ["Some of these results are doubtful; see the notes after them."], "values": [{"quantity": "energy to take up the last ligand from its acid", "definition": "[the surface with 1 hfac on its Ga atom and 1 H on its O atoms] + Hhfac → [the surface with 2 hfac on its Ga atom and 2 H on its O atoms]", "eV": {"r²SCAN+rVV10": -2.39, "HSE06-D3(BJ)": -2.13, "rev-vdW-DF2": -2.05, "RPBE": -1.19, "ωB97M-V": -2.35}, "agreement": "The 4 methods with dispersion agree on the sign, and span 0.34 eV, or 14% of r²SCAN+rVV10's value. RPBE, without dispersion, has the same sign as r²SCAN+rVV10."}], "notes": ["In the search for the surface with 1 hfac on its Ga atom and 1 H on its O atoms, the learned potential met a form 0.36 eV below its own lowest, in which a ligand broke up or bonded to another atom than a metal's, and which DFT didn't calculate. That form was passed over, so the state may be metastable.", "With 1 hfac, 1 of the surface's own O has changed site. That state's energy includes this, on which the methods can differ much.", "In the search for the surface with 2 hfac on its Ga atom and 2 H on its O atoms, the learned potential met a form 0.32 eV below its own lowest, in which a ligand was no longer bonded to the reacting atom, and which DFT didn't calculate. That form was passed over, so the state may be metastable.", "With 2 hfac, 1 of the surface's own O has changed site. That state's energy includes this, on which the methods can differ much.", "With 2 hfac, the Ga atom has moved 3.7 Å from its site, and is already partly removed."], "states": {"about": "All of these are r²SCAN+rVV10's, unless a key names another method. An atom's number is its place in the cell, and a bonded neighbour is any atom within about 1.3 times the sum of the covalent radii. A slab's gap and edges are those of the whole thin slab at its k-points, surface states and underside included, so they aren't the material's own. The dipole is the whole cell's, and is positive where its positive end is on top. Numbers differ from state to state. Positions are those of the reacting atom, its ligands and their bonded neighbours, or of the atoms around a vacancy, with the vacuum along +z.", "each": [{"state": "the starting surface", "formula": "Ga₄₈O₇₂", "bonded_neighbours_Å": {"Ga104": "O111 1.73, O116 1.79, O98 1.83"}, "bonds_that_tie_it_to_the_surface_Å": {"Ga104": [1.73, 1.79, 1.83]}, "bader_charges_e": {"Ga104": 1.85}, "gap_eV": {"r²SCAN+rVV10": 1.92, "HSE06-D3(BJ)": 3.11}, "band_edges_from_the_vacuum_eV": {"r²SCAN+rVV10": {"highest_filled": -6.41, "lowest_empty": -4.48}, "HSE06-D3(BJ)": {"highest_filled": -7.19, "lowest_empty": -4.08}}, "dipole_e_Å": 0.0, "positions_Å": "O98 4.44 11.78 12.22; Ga104 4.29 10.41 13.43; O111 2.68 9.92 13.80; O116 5.84 9.57 13.76"}, {"state": "the surface with 1 hfac on its Ga atom and 1 H on its O atoms", "formula": "Ga₄₈C₅H₂O₇₄F₆", "other_starts_relaxed_by_dft_lie_higher_by_eV": [0.01, 0.06, 0.23, 0.23, 0.36, 0.37], "bonded_neighbours_Å": {"Ga104": "O116 1.79, O98 1.80, O134 1.99, O122 2.00, O100 2.17", "H121": "O111 0.97"}, "bonds_that_tie_it_to_the_surface_Å": {"Ga104": [1.79, 1.8, 2.17]}, "ligands'_bonds_to_metal_atoms_Å": ["hfac: O122–Ga102 2.07, O122–Ga104 2.00, O134–Ga104 1.99"], "rise_from_its_starting_place_Å": 0.12, "bader_charges_e": {"Ga104": 1.99, "O122": -1.25, "O134": -1.2, "sum over the ligands": -0.7}, "gap_eV": {"r²SCAN+rVV10": 1.27, "HSE06-D3(BJ)": 2.41}, "dipole_e_Å": 0.51}, {"state": "the surface with 2 hfac on its Ga atom and 2 H on its O atoms", "formula": "Ga₄₈C₁₀H₄O₇₆F₁₂", "other_starts_relaxed_by_dft_lie_higher_by_eV": [0.01, 0.06, 0.29, 0.38, 0.5], "bonded_neighbours_Å": {"Ga104": "O116 1.87, O112 1.89, O149 1.96, O137 1.98, O135 2.00, O123 2.23", "H121": "O98 0.98", "H122": "O111 0.97"}, "bonds_that_tie_it_to_the_surface_Å": {"Ga104": [1.87, 1.89]}, "ligands'_bonds_to_metal_atoms_Å": ["hfac: O123–Ga102 2.05, O123–Ga104 2.23, O135–Ga104 2.00", "hfac: O137–Ga104 1.98, O149–Ga104 1.96"], "rise_from_its_starting_place_Å": 1.79, "bader_charges_e": {"Ga104": 2.05, "O123": -1.23, "O135": -1.2, "O137": -1.21, "O149": -1.22, "sum over the ligands": -1.45}, "gap_eV": {"r²SCAN+rVV10": 1.44, "HSE06-D3(BJ)": 2.6}, "band_edges_from_the_vacuum_eV": {"r²SCAN+rVV10": {"highest_filled": -5.8, "lowest_empty": -4.37}, "HSE06-D3(BJ)": {"highest_filled": -6.61, "lowest_empty": -4.01}}, "dipole_e_Å": 0.46, "positions_Å": "O98 4.41 11.84 12.25; Ga102 7.20 13.12 13.69; Ga104 7.46 9.87 15.23; O111 11.47 11.97 14.87; O112 8.71 10.18 13.85; O116 6.22 9.51 13.88; H121 5.36 11.74 12.50; H122 10.93 12.73 15.14; O123 6.86 12.01 15.38; C124 6.42 12.49 16.49; C125 6.50 14.01 16.74; F126 5.30 14.58 16.63; F127 6.95 14.23 17.98; F128 7.35 14.60 15.90; C129 5.85 11.78 17.53; C130 5.67 10.39 17.51; C131 4.90 9.72 18.66; F132 4.49 10.60 19.58; F133 5.70 8.83 19.26; F134 3.84 9.07 18.18; O135 6.08 9.59 16.65; H136 5.51 12.33 18.39; O137 7.86 7.96 15.60; C138 8.42 7.53 16.64; C139 8.33 6.01 16.90; F140 7.33 5.46 16.25; F141 9.48 5.42 16.54; F142 8.16 5.79 18.22; C143 9.13 8.29 17.58; C144 9.24 9.67 17.48; C145 10.02 10.45 18.55; F146 10.97 11.18 17.98; F147 9.18 11.28 19.19; F148 10.59 9.65 19.46; O149 8.73 10.44 16.61; H150 9.59 7.79 18.42"}, {"state": "Hhfac", "formula": "C₅H₂O₂F₆", "bonded_neighbours_Å": {"H1": "O14 1.01"}, "bader_charges_e": {"H1": 0.65, "O14": -1.16}}]}, "notes_on_the_results": {"doubts": ["In the surface with 2 hfac on its Ga atom and 2 H on its O atoms the ligands come within 2.9 Å of their periodic images, so its energy is that of a crowded layer."]}, "run_times": ["r²SCAN+rVV10 relaxation in our DFT code, with the learned potential PET-MAD choosing the steps, 14 runs (120 to 150 atoms): 56 to 378 s each on 16 vCPUs (AMD EPYC, Intel Xeon).", "r²SCAN+rVV10 single point in our DFT code, with a search for lower electronic states, 14 runs (120 to 150 atoms): 66 to 175 s each on 16 vCPUs (AMD EPYC, Intel Xeon).", "search for low forms with the learned potential PET-MAD and D3(BJ), 6 runs (122 to 150 atoms): 1,540 to 4,788 s each on 16 vCPUs (AMD EPYC).", "search for low forms with the learned potential PET-MAD and D3(BJ) (120 atoms): 2,287 s on 32 vCPUs (AMD EPYC).", "rev-vdW-DF2 single point in our DFT code, with a search for lower electronic states, 3 runs (120 to 150 atoms): 42 to 217 s each on 16 vCPUs (AMD EPYC, Intel Xeon, Intel Xeon 6975P-C).", "RPBE single point in our DFT code, with a search for lower electronic states, 3 runs (120 to 150 atoms): 30 to 102 s each on 16 vCPUs (AMD EPYC, AMD EPYC 9755, Intel Xeon).", "HSE06-D3(BJ) single point in our DFT code, with a search for lower electronic states (120 atoms): 12 s on one H200.", "ωB97M-V single point in our DFT code, with a search for lower electronic states (120 atoms): 27 s on one H200.", "HSE06-D3(BJ) single point in our DFT code, with a search for lower electronic states (135 atoms): 21 s on one H100.", "ωB97M-V single point in our DFT code, with a search for lower electronic states (135 atoms): 48 s on one H100.", "HSE06-D3(BJ) single point in our DFT code, with a search for lower electronic states (150 atoms): 533 s on 16 vCPUs (Intel Xeon).", "ωB97M-V single point in our DFT code, with a search for lower electronic states (150 atoms): 2,182 s on 16 vCPUs (AMD EPYC).", "search for a molecule's low forms with the learned potential OrbMol-v2 (15 atoms): 82 s on 8 vCPUs (AMD EPYC).", "r²SCAN+rVV10 relaxation of a molecule in our DFT code, with the learned potential OrbMol-v2 choosing the steps (15 atoms): 27 s on 16 vCPUs (AMD EPYC).", "r²SCAN+rVV10 single point of a molecule in our DFT code, with a search for lower electronic states (15 atoms): 29 s on 16 vCPUs (AMD EPYC).", "rev-vdW-DF2 single point of a molecule in our DFT code, with a search for lower electronic states (15 atoms): 20 s on 16 vCPUs (AMD EPYC).", "RPBE single point of a molecule in our DFT code, with a search for lower electronic states (15 atoms): 13 s on 16 vCPUs (AMD EPYC).", "HSE06-D3(BJ) single point of a molecule in our DFT code, with a search for lower electronic states (15 atoms): 19 s on one H200.", "ωB97M-V single point of a molecule in our DFT code, with a search for lower electronic states (15 atoms): 22 s on one H200."]}